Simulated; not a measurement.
{"material": "amorphous Al₅₅Zn₃₅Si₁₀ oxide", "family": "silicate glasses and oxynitrides", "design": {"base": "Al", "second": "Si", "second_percent": 10, "third": "Zn", "third_percent": 35, "fourth": null, "fourth_percent": 0, "nitrogen": 0}, "nominal_atomic_percent": {"Al": 23.16, "O": 57.89, "Si": 4.21, "Zn": 14.74}, "method": "One cell of this glass, which learned potentials quenched from the melt and DFT then relaxed. One cell's values scatter about the glass's. Springs kept the hot anions from pairing. So fast a quench leaves more disorder than a real glass has, and the composition may really crystallise or unmix. VASP then calculated the cells in r²SCAN+rVV10 at one k-point, without spin. A cell counts as relaxed if no force is over 0.15 eV/Å. A learned potential proposes how the ions follow a strain or a field, and directions in which it slides are pinned. That can leave one cell's modulus a fifth too high. The moduli are Voigt's averages, an upper bound. Neighbours are counted within 1.32 times the cation's usual distance to its three nearest anions, and their means are over the cations. The mean bond length averages each kind of bond's median. The formation energy is from the elements' crystals and molecules, whose runs had their own cutoff and k-meshes, with no correction. The electrons' responses are plain r²SCAN's. The spectrum is of independent electrons on a finer mesh, with the empty bands raised by HSE06's shift. Tauc's line is fitted where α is 30,000 to 200,000 per cm, and no gap is given where it ends well below the cells' lowest transitions. The index is at 633 nm, from ε∞ in a finite field, with that spectrum's dispersion.", "check_against_measurements": {"summary": "Against measurements on dense films and bulk glasses of oxides and oxynitrides, this method's mean error, and its root-mean-square error in a change, were: density 1% low and 5% (45 cases); Young's modulus 18% low and 21% (29 cases); index 1% high and 3% (34 cases); dielectric constant κ 3% low and 37% (76 cases); Tauc gap 13% low and 23% (31 cases, and 1 with no value). Over amorphous materials of all sorts, they were 1% high and 2% for 50 bond lengths, and 1% high and 13% for 53 coordination numbers. No formation energy or thermal conductivity was compared.", "properties": {"density": {"bar": "met", "least_change_taken_as_resolved": "12%"}, "Young's modulus": {"bar": "missed, with an error in a change of 21% (23% among films), against a bar of 11% and 64% for predicting no change", "least_change_taken_as_resolved": "26%"}, "refractive index": {"bar": "missed, with an error in a change of 4.1% among films, against a bar of 3.5% and 19% for predicting no change", "least_change_taken_as_resolved": "7%"}, "dielectric constant κ": {"bar": "missed, with an error in a change of 37% (45% among films), against a bar of 15% and 90% for predicting no change", "least_change_taken_as_resolved": "45%"}, "Tauc gap": {"bar": "missed, with an error in a change of 23%, against a bar of 9% and 39% for predicting no change", "least_change_taken_as_resolved": "26%"}, "mean bond length": {"bar": "missed, with an error in a change of 2.7% among films, against a bar of 2% and 22% for predicting no change", "least_change_taken_as_resolved": "4%"}, "mean coordination number": {"bar": "missed, with an error in a change of 13% (15% among films), against a bar of 10% and 69% for predicting no change", "least_change_taken_as_resolved": "17%"}}}, "atoms_in_the_cell": {"Al": 24, "O": 59, "Si": 4, "Zn": 15}, "density_g_per_cm3": 3.751, "youngs_modulus_gpa": 112.326, "mean_coordination": 4.279, "mean_bond_length_angstrom": 1.841, "formation_energy_ev_per_atom": -2.703, "bulk_modulus_gpa": 94.405, "shear_modulus_gpa": 43.146, "failures": [], "structure_from_the_learned_potential": {"cubic_cell_side_angstrom": 10.613, "positions_angstrom": {"Al": [[1.386, 9.501, 6.861], [5.308, 7.578, 7.388], [1.367, 4.372, 5.221], [0.315, 4.76, 8.055], [9.846, 0.943, 7.077], [4.68, 5.953, 9.621], [7.001, 4.952, 5.263], [10.311, 1.371, 1.746], [3.214, 0.955, 2.767], [3.741, 6.161, 4.709], [4.262, 4.33, 6.719], [5.421, 2.162, 4.921], [10.2, 6.861, 5.885], [3.875, 0.697, 10.388], [8.076, 9.692, 1.356], [6.958, 1.614, 9.988], [2.059, 2.163, 7.149], [1.758, 6.205, 10.569], [8.771, 8.773, 6.755], [9.455, 10.463, 9.654], [2.297, 8.904, 3.933], [5.142, 9.134, 2.586], [9.696, 4.182, 3.2], [8.295, 6.426, 3.171]], "O": [[6.385, 10.129, 1.9], [9.753, 2.446, 3.174], [6.67, 8.429, 6.704], [1.262, 2.717, 5.649], [3.776, 2.57, 6.985], [8.378, 4.652, 4.232], [7.951, 0.283, 10.49], [1.531, 1.551, 2.585], [6.943, 2.675, 0.746], [2.425, 7.181, 4.161], [3.189, 7.027, 9.751], [9.469, 5.41, 1.948], [0.81, 9.19, 3.095], [8.782, 2.328, 6.483], [8.182, 5.647, 10.209], [2.723, 1.713, 9.542], [5.001, 7.637, 1.787], [6.862, 5.701, 2.272], [5.099, 5.324, 0.57], [4.179, 8.751, 7.947], [8.259, 8.027, 2.241], [9.321, 8.891, 0.035], [4.164, 1.369, 1.383], [1.082, 7.251, 1.159], [5.569, 3.865, 5.498], [0.015, 2.918, 0.736], [1.117, 0.631, 7.168], [4.759, 6.395, 6.184], [0.857, 4.556, 3.533], [7.098, 2.589, 8.512], [5.507, 8.897, 4.351], [8.925, 7.052, 7.109], [7.491, 4.684, 6.947], [1.654, 8.785, 8.433], [2.393, 4.653, 0.518], [4.211, 4.695, 8.487], [9.873, 0.468, 5.243], [9.845, 6.855, 4.172], [0.058, 8.56, 6.153], [2.593, 9.6, 5.54], [7.052, 6.712, 4.657], [8.218, 9.055, 5.03], [2.987, 4.807, 5.553], [9.857, 1.432, 8.827], [0.243, 0.282, 0.344], [9.147, 0.109, 2.37], [3.326, 9.648, 10.349], [3.487, 9.787, 2.915], [0.479, 5.753, 9.47], [5.963, 6.765, 8.778], [1.464, 3.474, 8.193], [4.463, 5.525, 3.274], [9.376, 4.064, 8.452], [5.382, 0.947, 9.546], [5.749, 0.85, 6.098], [9.098, 10.031, 7.856], [0.43, 5.388, 6.373], [3.942, 1.53, 4.223], [6.723, 2.011, 3.779]], "Si": [[5.299, 6.089, 2.03], [6.801, 8.271, 5.086], [8.202, 3.343, 7.595], [3.089, 8.624, 9.136]], "Zn": [[9.764, 4.491, 10.578], [8.943, 7.104, 0.574], [0.611, 1.513, 4.359], [4.339, 10.363, 5.502], [7.806, 6.107, 8.374], [2.981, 3.623, 9.564], [1.601, 3.551, 1.85], [0.779, 6.691, 2.972], [0.57, 9.129, 1.09], [5.288, 1.556, 7.775], [7.036, 4.524, 0.703], [8.409, 1.518, 4.419], [9.706, 9.47, 3.865], [6.13, 1.488, 2.045], [0.819, 1.861, 9.785]]}}, "structure_relaxed_by_dft": {"cubic_cell_side_angstrom": 10.592, "positions_angstrom": {"Al": [[1.381, 9.476, 6.851], [5.301, 7.61, 7.385], [1.377, 4.366, 5.216], [0.327, 4.758, 8.044], [9.825, 0.937, 7.061], [4.681, 5.947, 9.601], [6.98, 4.95, 5.257], [10.294, 1.367, 1.739], [3.201, 0.961, 2.752], [3.745, 6.158, 4.713], [4.253, 4.285, 6.722], [5.404, 2.167, 4.91], [10.178, 6.844, 5.873], [3.874, 0.69, 10.376], [8.056, 9.668, 1.344], [6.956, 1.599, 9.962], [2.059, 2.147, 7.144], [1.764, 6.193, 10.558], [8.734, 8.759, 6.731], [9.443, 10.431, 9.628], [2.287, 8.891, 3.926], [5.114, 9.111, 2.552], [9.675, 4.178, 3.199], [8.271, 6.417, 3.166]], "O": [[6.36, 10.098, 1.868], [9.741, 2.443, 3.169], [6.664, 8.45, 6.689], [1.268, 2.71, 5.645], [3.778, 2.534, 6.976], [8.344, 4.636, 4.216], [7.934, 0.258, 10.455], [1.52, 1.539, 2.571], [6.959, 2.654, 0.744], [2.427, 7.171, 4.155], [3.19, 7.014, 9.731], [9.442, 5.399, 1.94], [0.805, 9.181, 3.09], [8.767, 2.325, 6.461], [8.164, 5.628, 10.189], [2.725, 1.699, 9.52], [4.95, 7.605, 1.771], [6.838, 5.7, 2.267], [5.08, 5.286, 0.563], [4.179, 8.783, 7.965], [8.234, 8.018, 2.246], [9.318, 8.863, 0.04], [4.16, 1.382, 1.378], [1.103, 7.243, 1.165], [5.552, 3.866, 5.495], [0.007, 2.911, 0.73], [1.116, 0.622, 7.164], [4.756, 6.458, 6.162], [0.859, 4.548, 3.531], [7.08, 2.578, 8.491], [5.488, 8.887, 4.317], [8.894, 7.035, 7.084], [7.469, 4.677, 6.937], [1.642, 8.761, 8.428], [2.393, 4.639, 0.524], [4.22, 4.686, 8.468], [9.857, 0.462, 5.236], [9.818, 6.821, 4.164], [0.06, 8.534, 6.142], [2.591, 9.584, 5.533], [7.031, 6.699, 4.65], [8.198, 9.041, 5.004], [2.992, 4.811, 5.574], [9.826, 1.436, 8.806], [0.239, 0.282, 0.332], [9.121, 0.118, 2.351], [3.299, 9.627, 10.37], [3.473, 9.777, 2.909], [0.484, 5.747, 9.461], [5.951, 6.784, 8.771], [1.474, 3.468, 8.181], [4.434, 5.485, 3.271], [9.373, 4.054, 8.43], [5.381, 0.924, 9.537], [5.753, 0.842, 6.065], [9.083, 10.005, 7.84], [0.438, 5.381, 6.365], [3.925, 1.536, 4.209], [6.707, 2.021, 3.77]], "Si": [[5.265, 6.058, 2.023], [6.775, 8.262, 5.065], [8.188, 3.339, 7.581], [3.078, 8.614, 9.14]], "Zn": [[9.746, 4.481, 10.554], [8.932, 7.08, 0.579], [0.617, 1.503, 4.356], [4.336, 10.347, 5.451], [7.784, 6.107, 8.364], [3.001, 3.605, 9.561], [1.594, 3.544, 1.855], [0.782, 6.685, 2.972], [0.586, 9.113, 1.085], [5.296, 1.511, 7.758], [7.031, 4.503, 0.713], [8.393, 1.54, 4.422], [9.671, 9.46, 3.84], [6.127, 1.48, 2.043], [0.819, 1.86, 9.759]]}}, "run_times": ["melt and quench on the learned potential PET-MAD-S 1.6 (with VASP's single points, to correct its pressure), 6 runs (98 to 102 atoms): 5,230 to 8,225 s each on 4 vCPUs (AMD EPYC, Intel Xeon).", "r²SCAN+rVV10 relaxation in VASP, 6 runs (98 to 102 atoms): 459 to 2,076 s each on 16 vCPUs (AMD EPYC, Intel Xeon).", "r²SCAN response to a field in VASP, 4 runs (100 to 102 atoms): 562 to 2,416 s each on 16 vCPUs (AMD EPYC, Intel Xeon).", "r²SCAN+rVV10 force constants in VASP, 4 runs (100 to 102 atoms): 979 to 1,251 s each on 16 vCPUs (AMD EPYC, Intel Xeon).", "r²SCAN+rVV10 elastic constants in VASP, 6 runs (98 to 102 atoms): 1,586 to 2,411 s each on 16 vCPUs (AMD EPYC, Intel Xeon).", "HSE06 levels in VASP, 4 runs (100 to 102 atoms): 174 to 233 s each on 16 vCPUs (AMD EPYC).", "r²SCAN optical spectrum in VASP, 4 runs (100 to 102 atoms): 455 to 1,241 s each on 16 vCPUs (AMD EPYC, Intel Xeon)."]}